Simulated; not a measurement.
{"formula": "MnPO4", "space_group": "Pnma", "property": "magnetic ground state among collinear orders", "method": {"name": "r²SCAN+U (U = 1.7 eV on Mn)", "program": "dft", "known_error": "On oxides and halides with a U in our tests, it told rightly whether a magnet has a net moment or is an antiferromagnet in 158 of 184, missed measured ordered moments by 0.3 μB on average, and gave an order to 10 of 11 that really have none."}, "notes": ["The moments are spins alone, and a site's is that within a sphere whose radius is about 0.4 of its atom's shortest bond.", "In our tests on oxides, the gap in r²SCAN with a U missed measured ones by 0.5 eV on average, and was about as often too wide as too narrow."], "caution": "Some of these results are doubtful; see the notes after them.", "structure": {"cell": {"a": 9.681, "b": 5.941, "c": 4.812}, "sites": [["Mn", "4c", 0.2134, 0.25, 0.0838], ["P", "4c", 0.4023, 0.25, 0.6012], ["O", "4c", 0.0583, 0.25, 0.8505], ["O", "4c", 0.3773, 0.25, 0.2872], ["O", "8d", 0.1673, 0.5476, 0.2477]], "relaxed_in": "r²SCAN+U (U = 1.7 eV on Mn)", "starting_structure": "a calculated one from the Open Quantum Materials Database"}, "values": {"magnetic_order": "antiferromagnetic", "kind_of_order_is_decided_in_this_method": true, "net_moment_μB_per_formula_unit": 0.0, "site_moments_μB": {"Mn": [3.3, -3.3]}, "list_of_orders": [{"order": "the ground state's order (spins opposed in all of the Mn–Mn pairs at 3.89 Å, none at 5.10 Å and all at 5.15 Å)", "energy_meV_per_magnetic_atom": -9.4}, {"order": "spins opposed in all of the Mn–Mn pairs at 3.89 Å, all at 5.10 Å and none at 5.15 Å", "energy_meV_per_magnetic_atom": -7.3}, {"order": "spins opposed in half of the Mn–Mn pairs at 3.89 Å, half at 5.10 Å and all at 5.15 Å", "energy_meV_per_magnetic_atom": -6.6}, {"order": "spins opposed in half of the Mn–Mn pairs at 3.89 Å, half at 5.10 Å and none at 5.15 Å", "energy_meV_per_magnetic_atom": -5.2}, {"order": "parallel spins", "energy_meV_per_magnetic_atom": 0}]}, "ground_state": {"method": "r²SCAN+U", "program": "dft", "energy_above_hull_meV_per_atom": 16}, "notes_on_the_results": {"notes": ["By their coarse meshes of k-points, the list's energies can be several meV off.", "The crystal lies 16 meV per atom above another structure of this formula, one built by analogy with a form of MnAsO₄, in space group P2_1/c.", "Spins are opposed in all of the Mn–Mn pairs at 3.89 Å and in none at 4.81 Å. The spins form alternating (010) layers, 3.0 Å apart.", "This is the lowest state found from 13 collinear starts. The list's distances and energies, per Mn, are from rougher runs with fewer k-points, on the structure relaxed from parallel spins. With the two compared states relaxed and with the full k-points, this state lies 9.8 meV per Mn below parallel spins. The list leaves out further states, from −5.0 up.", "The electrons with a U may settle in several states, and this is the lowest that a search found in this cell."]}}